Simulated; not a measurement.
{"material": "Ccce AuSn₄(001) on Imm2 Cu₂SnTe₃(010)", "family": "joints between two conductors", "design": {"substrate": "Cu2SnTe3", "film": "AuSn4", "fit": 1}, "method": "One abrupt interface between two stoichiometric slabs in vacuum, at 0 K, with the film strained to the substrate. Indices are on the axes of each space group's standard setting. Each crystal was relaxed beforehand in r²SCAN+rVV10 in VASP. The learned potential PET-MAD ranked its faces and endings, and with D3 chose the arrangement, and but for magnetic metals and some other magnets set the film's thinning and inner displacements and each slab's far face, which DFT holds as they are. r²SCAN+rVV10 in our DFT code (PAW, 480 eV, dipole correction) relaxed up to 6 Å on each side of the interface, and the same atoms of each slab alone, for up to three pairs of endings. The values are those of the pair with the highest work of separation less the cost of its two cuts, which is the potential's less what the bare slabs gain in DFT.", "check_against_measurements": {"summary": "The works were compared with published values for 30 pairs. The 6 pairs of solid elements, whose values rest on estimated surface energies, were 0.27 J/m² off (root mean square), but the 24 of a metal on a carbide, nitride or boride, mostly measured as liquid drops and then raised by 28% (the median by which the solid metals' calculated surface energies exceed their liquids' measured surface tensions), were 1.3 J/m² too high on average, and their differences hardly beat predicting none (1.15 against 1.26 J/m²). The work functions of 41 faces, nearly all of elements, were 0.31 eV off, and 0.11 eV too low on average. Works between other compounds, and the distance, are unchecked. About a fifth of the library was added after this comparison: most of its magnets, ordered alloys and semimetals, every crystal of over 24 atoms, and those with Pr, Nd or a noble gas.", "properties": {"work of separation": {"bar": "missed, with an error in a change of 1.18 J/m², against a bar of 0.45 and 1.44 for predicting no change", "least_change_taken_as_resolved": "1.45 J/m²"}, "contact potential": {"bar": "missed, with an error in a change of 0.41 eV, against a bar of 0.30 and 0.82 for predicting no change", "least_change_taken_as_resolved": "0.45 eV"}}}, "warnings": ["Nothing tests how far the two crystals would react in time, or whether this interface could be grown. Other faces, endings or oxygen contents can give very different values."], "caution": "Some of these results are doubtful; see the notes after them.", "substrate": {"formula": "Cu2SnTe3", "space_group": "Imm2", "lattice_lengths_A": [4.349, 12.919, 6.039], "face": "(010)", "cells_in_the_ending": 1, "outer_planes_before_relaxing": "CuTe, SnTe at 2.3 Å", "on_the_relaxed_bare_face": "each element's outermost atom lies at a depth of 0.0 Å for Te, 0.7 Å for Cu and 2.4 Å for Sn", "bare_work_function_eV": 4.55}, "film": {"formula": "AuSn4", "space_group": "Ccce", "lattice_lengths_A": [6.533, 11.803, 6.516], "face": "(001)", "cells_in_the_ending": 1, "outer_planes_before_relaxing": "Sn₂, Au at 1.1 Å, Sn₂ at 2.2 Å", "on_the_relaxed_bare_face": "each element's outermost atom lies at a depth of 0.0 Å for Sn and 1.2 Å for Au", "note": "The lattice lengths are the unstrained crystal's, and the bare levels the strained film's.", "bare_work_function_eV": 4.26}, "fit": "4 cells of AuSn₄(001) on 6 of Cu₂SnTe₃(010), with [010] along [001], in 157.6 Å² and 152 atoms; the film is strained by +2.3% and −0.1% in the plane and −1.1% along its normal", "values": {"work_of_separation_J_per_m2": 0.54, "shortest_distance_across_A": 2.55, "contact_potential_eV": -0.29}, "standard_errors": {"contact_potential_eV": 0.06}, "definitions": {"work_of_separation_J_per_m2": "The energy to part the interface into two relaxed slabs, with the film still strained.", "shortest_distance_across_A": "The shortest distance between an atom of the substrate and one of the film.", "contact_potential_eV": "The film's work function less the substrate's, on the bare faces that join.", "standard_errors": "Rough allowances for tied endings, a field in a slab, charge in r²SCAN's bands or a semimetal's gap on the k-mesh. They aren't statistical, and leave out the method's own error."}, "search": ["the learned potential PET-MAD, with D3's dispersion, relaxed 32 placings, and has a work of separation of 0.57 J/m² for this one", "Cu₂SnTe₃ ends, before relaxing and in one cell of its face, in CuTe, SnTe at 2.3 Å", "AuSn₄ ends, before relaxing and in one cell of its face, in Sn₂, Au at 1.1 Å, Sn₂ at 2.2 Å"], "other_endings": [], "bonding": "shortest distance across 2.55 Å (Sn–Cu, the film's atom first); contacts within 1.17 times their covalent radii and 0.7 Å of both atoms' shortest: Sn–Cu 3.8 per nm² at 2.55–2.85 Å, Sn–Te 2.5 per nm² at 2.86–3.15 Å, Au–Cu 0.6 per nm² at 2.90 Å", "structure": {"cell_A": [[0.0, 12.077, 0.0], [-13.048, 0.0, 0.0], [0.0, 0.0, 38.4]], "symbols": "Te Cu Sn Te Cu Te Te Cu Sn Te Cu Te Te Cu Sn Te Cu Te Te Cu Sn Te Cu Te Te Cu Sn Te Cu Te Te Cu Sn Te Cu Te Te Cu Sn Te Cu Te Te Cu Sn Te Cu Te Te Cu Sn Te Cu Te Te Cu Sn Te Cu Te Te Cu Sn Te Cu Te Te Cu Sn Te Cu Te Sn Sn Au Sn Sn Sn Sn Au Sn Sn Sn Sn Au Sn Sn Sn Sn Au Sn Sn Sn Sn Au Sn Sn Sn Sn Au Sn Sn Sn Sn Au Sn Sn Sn Sn Au Sn Sn Sn Sn Au Sn Sn Sn Sn Au Sn Sn Sn Sn Au Sn Sn Sn Sn Au Sn Sn Sn Sn Au Sn Sn Sn Sn Au Sn Sn Sn Sn Au Sn Sn Sn Sn Au Sn Sn", "substrate_atoms": 72, "positions_from_the_learned_potential_A": [[-6.53, 4.52, 6.76], [-8.71, 11.62, 7.47], [-6.53, 3.2, 9.16], [-4.36, 1.37, 9.21], [-4.35, 0.0, 11.39], [-6.52, 4.7, 11.51], [-4.4, 1.7, 13.33], [-6.55, 3.09, 13.52], [-8.62, 0.15, 15.64], [-6.62, 4.36, 15.8], [-6.72, 3.22, 18.23], [-8.59, 1.45, 18.12], [-6.53, 10.56, 6.76], [-8.71, 5.58, 7.47], [-6.53, 9.24, 9.16], [-4.36, 7.4, 9.21], [-4.35, 6.04, 11.39], [-6.52, 10.74, 11.51], [-4.37, 7.7, 13.35], [-6.51, 9.1, 13.5], [-8.77, 6.19, 15.62], [-6.44, 10.34, 15.79], [-6.32, 8.9, 18.03], [-8.76, 7.96, 17.8], [-2.19, 4.52, 6.76], [-4.36, 11.62, 7.47], [-2.18, 3.2, 9.16], [-0.01, 1.37, 9.21], [-13.05, 0.0, 11.39], [-2.17, 4.7, 11.51], [-13.04, 1.7, 13.3], [-2.2, 2.97, 13.37], [-4.39, 0.23, 15.68], [-2.16, 4.38, 15.53], [-2.06, 3.2, 17.77], [-4.38, 2.11, 17.86], [-2.19, 10.56, 6.76], [-4.36, 5.58, 7.47], [-2.18, 9.24, 9.16], [-0.01, 7.4, 9.21], [-13.05, 6.04, 11.39], [-2.17, 10.74, 11.51], [-13.04, 7.72, 13.33], [-2.19, 9.04, 13.43], [-4.39, 6.15, 15.65], [-2.25, 10.43, 15.62], [-2.25, 8.72, 17.48], [-4.26, 7.35, 18.12], [-10.88, 4.52, 6.76], [-0.01, 11.62, 7.47], [-10.88, 3.2, 9.16], [-8.71, 1.37, 9.21], [-8.7, 0.0, 11.39], [-10.87, 4.7, 11.51], [-8.69, 1.68, 13.32], [-10.86, 3.04, 13.48], [-0.05, 0.19, 15.61], [-10.87, 4.23, 15.78], [-10.88, 2.49, 17.74], [-0.16, 1.51, 18.03], [-10.88, 10.56, 6.76], [-0.01, 5.58, 7.47], [-10.88, 9.24, 9.16], [-8.71, 7.4, 9.21], [-8.7, 6.04, 11.39], [-10.87, 10.74, 11.51], [-8.68, 7.73, 13.31], [-10.86, 9.04, 13.41], [-13.01, 6.15, 15.62], [-10.87, 10.5, 15.56], [-10.89, 9.38, 17.84], [-12.94, 7.89, 17.85], [-8.24, 10.61, 31.63], [-7.54, 1.6, 31.64], [-6.26, 9.12, 30.47], [-4.05, 10.71, 29.78], [-11.73, 1.48, 29.79], [-7.44, 10.74, 28.53], [-8.33, 1.44, 28.54], [-2.99, 9.1, 27.53], [-5.14, 10.69, 26.47], [-10.62, 1.48, 26.47], [-8.41, 10.69, 25.39], [-7.36, 1.48, 25.39], [-6.21, 9.14, 24.32], [-4.11, 10.72, 23.26], [-11.59, 1.5, 23.46], [-7.24, 10.69, 22.09], [-8.36, 1.47, 22.09], [-2.93, 9.03, 21.34], [-5.11, 10.2, 20.05], [-10.8, 1.33, 20.33], [-11.5, 4.57, 31.63], [-10.81, 7.64, 31.64], [-9.52, 3.08, 30.47], [-7.32, 4.67, 29.78], [-1.94, 7.52, 29.79], [-10.7, 4.7, 28.53], [-11.59, 7.48, 28.54], [-6.25, 3.07, 27.53], [-8.4, 4.65, 26.47], [-0.83, 7.52, 26.47], [-11.67, 4.65, 25.39], [-10.62, 7.52, 25.39], [-9.46, 3.13, 24.27], [-7.33, 4.66, 23.21], [-1.83, 7.51, 23.48], [-10.42, 4.6, 21.89], [-11.6, 7.45, 22.1], [-6.1, 2.91, 21.29], [-7.96, 4.6, 20.11], [-1.03, 7.2, 20.44], [-1.72, 10.61, 31.63], [-1.02, 1.6, 31.64], [-12.78, 9.12, 30.47], [-10.58, 10.71, 29.78], [-5.21, 1.48, 29.79], [-0.91, 10.74, 28.53], [-1.8, 1.44, 28.54], [-9.51, 9.1, 27.53], [-11.67, 10.69, 26.47], [-4.09, 1.48, 26.47], [-1.88, 10.69, 25.39], [-0.83, 1.48, 25.39], [-12.75, 9.14, 24.26], [-10.68, 10.79, 23.29], [-5.09, 1.45, 23.46], [-0.67, 10.58, 21.88], [-1.79, 1.37, 22.05], [-9.41, 9.06, 21.52], [-11.32, 10.51, 20.11], [-4.29, 0.93, 20.48], [-4.98, 4.57, 31.63], [-4.28, 7.64, 31.64], [-3.0, 3.08, 30.47], [-0.79, 4.67, 29.78], [-8.47, 7.52, 29.79], [-4.18, 4.7, 28.53], [-5.07, 7.48, 28.54], [-12.78, 3.07, 27.53], [-1.88, 4.65, 26.47], [-7.35, 7.52, 26.47], [-5.14, 4.65, 25.39], [-4.1, 7.52, 25.39], [-2.95, 3.07, 24.26], [-0.88, 4.72, 23.27], [-8.3, 7.43, 23.48], [-3.92, 4.51, 21.94], [-4.99, 7.39, 22.23], [-12.69, 3.06, 21.41], [-1.67, 4.37, 20.04], [-7.4, 7.52, 20.38]], "relaxed_positions_A": [[-6.53, 4.52, 6.76], [-8.71, 11.62, 7.47], [-6.53, 3.2, 9.16], [-4.36, 1.37, 9.21], [-4.35, 0.0, 11.39], [-6.52, 4.7, 11.51], [-4.4, 1.69, 13.32], [-6.55, 3.08, 13.52], [-8.62, 0.13, 15.62], [-6.63, 4.34, 15.81], [-6.68, 3.25, 18.35], [-8.57, 1.49, 18.08], [-6.53, 10.56, 6.76], [-8.71, 5.58, 7.47], [-6.53, 9.24, 9.16], [-4.36, 7.4, 9.21], [-4.35, 6.04, 11.39], [-6.52, 10.74, 11.51], [-4.37, 7.7, 13.33], [-6.52, 9.08, 13.49], [-8.78, 6.19, 15.6], [-6.45, 10.3, 15.77], [-6.32, 8.87, 18.01], [-8.76, 7.93, 17.82], [-2.19, 4.52, 6.76], [-4.36, 11.62, 7.47], [-2.18, 3.2, 9.16], [-0.01, 1.37, 9.21], [-13.05, 0.0, 11.39], [-2.17, 4.7, 11.51], [-13.05, 1.69, 13.28], [-2.21, 2.96, 13.37], [-4.4, 0.24, 15.7], [-2.16, 4.36, 15.52], [-2.0, 3.21, 17.75], [-4.35, 2.19, 17.86], [-2.19, 10.56, 6.76], [-4.36, 5.58, 7.47], [-2.18, 9.24, 9.16], [-0.01, 7.4, 9.21], [-13.05, 6.04, 11.39], [-2.17, 10.74, 11.51], [-13.04, 7.73, 13.31], [-2.19, 9.04, 13.44], [-4.41, 6.14, 15.63], [-2.26, 10.4, 15.65], [-2.23, 8.69, 17.51], [-4.24, 7.33, 18.12], [-10.88, 4.52, 6.76], [-0.01, 11.62, 7.47], [-10.88, 3.2, 9.16], [-8.71, 1.37, 9.21], [-8.7, 0.0, 11.39], [-10.87, 4.7, 11.51], [-8.69, 1.68, 13.31], [-10.86, 3.02, 13.48], [-0.07, 0.16, 15.6], [-10.89, 4.21, 15.78], [-10.89, 2.46, 17.73], [-0.15, 1.47, 18.04], [-10.88, 10.56, 6.76], [-0.01, 5.58, 7.47], [-10.88, 9.24, 9.16], [-8.71, 7.4, 9.21], [-8.7, 6.04, 11.39], [-10.87, 10.74, 11.51], [-8.68, 7.74, 13.28], [-10.86, 9.04, 13.41], [-13.01, 6.15, 15.61], [-10.88, 10.47, 15.56], [-10.86, 9.42, 17.86], [-12.91, 7.91, 17.84], [-8.27, 10.61, 31.58], [-7.58, 1.61, 31.6], [-6.29, 9.12, 30.43], [-4.09, 10.72, 29.74], [-11.76, 1.49, 29.75], [-7.47, 10.74, 28.49], [-8.36, 1.44, 28.5], [-3.02, 9.11, 27.49], [-5.17, 10.7, 26.43], [-10.65, 1.48, 26.43], [-8.44, 10.7, 25.35], [-7.39, 1.49, 25.35], [-6.25, 9.15, 24.31], [-4.11, 10.73, 23.23], [-11.62, 1.49, 23.44], [-7.2, 10.69, 22.07], [-8.34, 1.5, 22.09], [-2.94, 9.03, 21.27], [-5.08, 10.23, 19.98], [-10.76, 1.39, 20.34], [-11.54, 4.57, 31.58], [-10.84, 7.64, 31.6], [-9.55, 3.09, 30.43], [-7.35, 4.68, 29.74], [-1.98, 7.53, 29.75], [-10.73, 4.71, 28.49], [-11.62, 7.48, 28.5], [-6.28, 3.07, 27.49], [-8.44, 4.66, 26.43], [-0.86, 7.52, 26.43], [-11.7, 4.66, 25.35], [-10.65, 7.52, 25.35], [-9.48, 3.14, 24.25], [-7.3, 4.67, 23.19], [-1.87, 7.5, 23.44], [-10.41, 4.59, 21.89], [-11.59, 7.48, 22.11], [-6.1, 2.91, 21.17], [-7.93, 4.73, 20.14], [-1.0, 7.23, 20.43], [-1.75, 10.61, 31.58], [-1.05, 1.61, 31.6], [-12.82, 9.12, 30.43], [-10.61, 10.72, 29.74], [-5.24, 1.49, 29.75], [-0.95, 10.74, 28.49], [-1.84, 1.44, 28.5], [-9.55, 9.11, 27.49], [-11.7, 10.7, 26.43], [-4.12, 1.48, 26.43], [-1.91, 10.7, 25.35], [-0.87, 1.49, 25.35], [-12.79, 9.16, 24.23], [-10.68, 10.8, 23.29], [-5.15, 1.45, 23.4], [-0.65, 10.54, 21.83], [-1.78, 1.38, 22.08], [-9.41, 9.1, 21.5], [-11.3, 10.58, 20.08], [-4.24, 0.94, 20.43], [-5.01, 4.57, 31.58], [-4.31, 7.64, 31.6], [-3.03, 3.09, 30.43], [-0.82, 4.68, 29.74], [-8.5, 7.53, 29.75], [-4.21, 4.71, 28.49], [-5.1, 7.48, 28.5], [-12.81, 3.07, 27.49], [-1.91, 4.66, 26.43], [-7.39, 7.52, 26.43], [-5.18, 4.66, 25.35], [-4.13, 7.52, 25.35], [-2.99, 3.07, 24.23], [-0.89, 4.73, 23.27], [-8.34, 7.42, 23.45], [-3.91, 4.46, 21.88], [-4.97, 7.38, 22.26], [-12.72, 3.07, 21.38], [-1.66, 4.41, 19.99], [-7.32, 7.65, 20.39]], "largest_force_eV_per_A": 0.019}, "notes_on_the_results": {"warnings": ["Cu₂SnTe₃ has few states at its Fermi level, which its faces, strain or doping can therefore move, and it's calculated without spin–orbit coupling. On this k-mesh its slab shows a gap of 0.12 eV, within which that level is unsure, and the standard errors allow half of it."]}, "run_times": ["structure search with the learned potential PET-MAD and D3 (152 atoms): 226 s on 16 vCPUs (AMD EPYC).", "r²SCAN+rVV10 relaxation of a slab in our DFT code, 3 runs (72 to 152 atoms): 143 to 959 s each on 16 vCPUs (Intel Xeon).", "r²SCAN+rVV10 single point of a slab in our DFT code (152 atoms): 567 s on 60 vCPUs (Intel Xeon).", "r²SCAN+rVV10 single point of a slab in our DFT code, 2 runs (72 to 80 atoms): 370 to 461 s each on 16 vCPUs (Intel Xeon)."]}